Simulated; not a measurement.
{"subject": "A step of wet etching: the Si–Si bond of SiF–Si at a corner of a ten-atom cage cut from silicon and capped with H, as on a (111) face, attacked in water by H₂O₂ with HCl, as an oxidant, with 3 further water molecules", "context": "The cluster is a free molecule that stands for one site of silicon, with no lattice to hold it. The etchant is met in the SC-2 clean. Clusters and etchants are crossed systematically, so this needn't be a workable etch, and one step's rate isn't a film's etch rate.", "cluster_smiles": "F[Si:1]12[SiH2][SiH]3[SiH2][SiH]([SiH2][SiH]([SiH2]3)[SiH2:2]1)[SiH2]2", "etchant_smiles": "[OH:3][OH:4].Cl", "numbered_atoms": "1 is the centre, 2 leaves it, and 3 or an atom like it attacks, and parts from 4. Protons on N, O, S and halogens are free to move, so the names are of the starting forms.", "total_charge": 0, "method": {"search": "A learned potential (OrbMol-v2), with a correction for the solvent that we fitted to DFT, searched at random for the complexes, intermediates and saddles, with protons passing directly or by way of the other molecules. It kept only paths on which the named etchant breaks the named bond, though a water may bind the centre too, and which leave the cluster's other bonds whole. So an attack by another of the molecules, on another bond or on a capping group may be faster. Most of that search ran on a quicker network that we taught to copy the potential, which then refined the lowest. All structures are closed shells, so no path by way of radicals, or of the solid's own electrons and holes, was searched.", "structures_and_vibrations": "B3LYP-D4 in PySCF, in a C-PCM continuum of water with SMD's radii (but at least 2 Å for metals), then converged the lowest candidates, followed each saddle downhill to both its ends by relaxations in short steps, and gave the vibrations, by differences of its forces. Its basis is def2-SVP on H to F, and def2-TZVP on heavier atoms without the main groups' f functions, with diffuse functions on N, chalcogens and halogens. Every structure, vibration and energy here is from DFT or beyond. ", "energies": "Final energies are single points by PySCF, in the def2-TZVPD basis with density fitting, in SMD's continuum of water at 25 °C, with SMD18's radii for Br and I and at least 2 Å for each metal. Elements past Kr have def2's scalar-relativistic core potentials, and there is no other relativity, no spin–orbit coupling and no counterpoise correction. The second continuum is C-PCM, with 1.2 times the van der Waals radii (1.32 Å for H, and at least 2.4 Å for metals) and no surface tensions. The values in a vacuum are on the same structures. There most ions with two or more negative charges don't bind their last electrons, which only the basis holds in. CCSD(T) is a composite estimate of its basis limit in a vacuum, with ωB97M-V's solvation energy added: Hartree–Fock in quadruple zeta, MP2's correlation extrapolated from triple and quadruple zeta (both by PySCF), and Psi4's DLPNO-CCSD(T) less its local MP2 in triple zeta, with its normal cut-offs, but for a tight one on pairs and looser ones on triples. The bases are jun-cc-pV(n+d)Z for H, B to F and Al to Cl, cc-pwCVnZ for the d block, and aug-cc-pwCVnZ less its highest diffuse shell for the heavier p block, with core potentials from Cu on. The d block's outer cores and the heavier p block's d shells are correlated, and other cores are frozen. On 14 small reactions of ours, the local approximation was 0.014 eV (0.6% of their mean size) from canonical CCSD(T) on average, and at most 0.04 eV (3%), and bound every complex a little too weakly.", "charges_and_bond_orders": "Charges, Wiberg's bond orders (both in intrinsic atomic orbitals) and frontier levels are ωB97M-V's in SMD. Atoms are numbered by their lines in that point's own structure, and angles are in degrees.", "free_energies": "A free energy adds to each method's energy the zero-point and thermal terms of a rigid rotor and harmonic oscillator, with Grimme's free-rotor entropy for soft modes, at 1 mol/L. Each state is the lowest arrangement that was found for it, with no symmetry number or entropy of conformers, so values are for one bond. Changes of conformer and of hydrogen bonds, the moves of protons away from an intermediate's centre or within the reactants' and products' complexes, and a metal's uptake of water are all taken to be fast.", "barriers_and_rates": "The barrier is the largest rise in free energy along the path, from the separate reactants, their complex, or any intermediate that is reached before that rise's top. B3LYP-D4, with estimated thermal terms, judges which minima off the path are so reached. But where such a minimum seemed deep enough to raise the barrier, and its way in lay within about 30 kJ/mol of that top, ωB97M-V at 25 °C settles it for all methods. Every method's barrier is along the path that is lowest by ωB97M-V, which needn't be its own lowest. Rates are Eyring's, with no tunnelling or recrossing. The continuum is that of pure water at 25 °C at every temperature, which is a rough stand-in for a hot or concentrated bath, and its own entropy is counted in the energy. Bringing molecules together costs a gas's entropy here, so a barrier from the separate reactants probably grows too fast with temperature, by roughly 15 kJ/mol in 100 K, and these rates give no reliable activation energy."}, "known_errors": "These calculations missed their check against measurements, in every method. On 31 measured rates of molecules in water, ωB97M-V's barriers are 13 kJ/mol (17%) off on average, which is over a hundredfold in rate. It orders 49 of 53 clearly different pairs of molecules' rates rightly, but its differences are about as far off as the measured ones are large. Against 19 etch rates of Si, Ge and their compounds, each taken as one site's barrier, it's 27 kJ/mol (30%) off, and orders only 16 of 21 clear pairs rightly, so it doesn't predict selectivities. Its 22 activation energies are 30 kJ/mol (51%) too low on average. No molecule tested an oxidation, fluoride's attack on Si, or any bond of Si or Ge but Si–O, and nothing tested HfO₂, ZrO₂, a low-k film or any III–V compound but AlN. For Si–Si and Si–H bonds, ωB97M-V's barriers are 4 kJ/mol (5%) off on average against five etch rates of silicon, in baths with no oxidant. In our oxidations by peroxides, ωB97M-V is on average 14 kJ/mol (about 12% of the barrier) above CCSD(T) at 100 highest saddles whose O–O is over 1.7 Å, by up to 49, but on average level with it at 292 shorter ones. So a barrier with a long O–O is probably too high, and its choice between two mechanisms with unlike O–O lengths is unreliable. The products' complex is the lowest oxidised form that was found, which may lie further steps beyond the last saddle. In our own tests, three new searches in place of the one, with an earlier and less thorough way of following them up, moved 102 barriers by 4 kJ/mol (6%) on average, 13 of them by over 10, and by at most 26. Converging and vibrating the structures again in a triple-zeta basis on every atom moved 21 smaller cases' barriers by 1.2 kJ/mol (1.4%) on average, and by at most 4. The forces leave out the grid's response. Adding it, on a finer grid, moved 34 structures' free energies by 0.3 kJ/mol on average (0.4% of a typical barrier), and by at most 3.", "separate_reactants": {"about": "The zero of every level is the cluster alone at 1 mol/L, and the etchant together with its waters at 1 mol/L, each in the continuum. That leaves out the coming together of Cl⁻, H₃O⁺ and H₂O₂ from a dilute bath, whose free energy is +42 kJ/mol by ωB97M-V at 1 mol/L, from three waters round each.", "cluster": {"centre": "Si2", "centre's_charge": 0.58, "centre's_neighbours": [{"atoms": "Si2–Si10", "group": "SiH₂(Si), which leaves", "length_ang": 2.349, "bond_order": 0.96, "charge": 0.2}, {"atoms": "Si2–F1", "group": "F", "length_ang": 1.654, "bond_order": 0.59, "charge": -0.59, "hydrogen_bonds_accepted": 0, "angle_from_the_leaving_atom": 108}, {"atoms": "Si2–Si3", "group": "SiH₂(Si)", "length_ang": 2.35, "bond_order": 0.96, "charge": 0.2, "angle_from_the_leaving_atom": 110}, {"atoms": "Si2–Si11", "group": "SiH₂(Si)", "length_ang": 2.35, "bond_order": 0.96, "charge": 0.2, "angle_from_the_leaving_atom": 110}], "highest_filled_eV": -9.364, "lowest_empty_eV": -0.008}, "etchant_with_its_waters": {"molecules": "H₂O₂ + Cl⁻ + H₃O⁺ + 2 H₂O", "highest_filled_eV": -9.955}}, "mechanism": "oxidation in several steps", "lowest_path_found": [{"point": "the reactants' complex", "molecules": "Si₁₀H₁₅F + H₂O₂ + Cl⁻ + H₃O⁺ + 2 H₂O", "free_energy_at_25_C_kJ_per_mol": {"ωB97M-V": 26.7, "PBE0-D3(BJ)": 29.4, "r²SCAN-D4": 29.5, "LC-ωPBE-D3(BJ)": 27.0, "ωB97M-V in C-PCM": 28.3}, "energy_without_thermal_terms_by_ωB97M-V_kJ_per_mol": -27.1, "centre": "Si2", "centre's_charge": 0.55, "centre's_neighbours": [{"atoms": "Si2–Si10", "group": "SiH₂(Si), which leaves", "length_ang": 2.349, "bond_order": 0.97, "charge": 0.21}, {"atoms": "Si2–F1", "group": "F", "length_ang": 1.669, "bond_order": 0.57, "charge": -0.57, "hydrogen_bonds_accepted": 1, "angle_from_the_leaving_atom": 108}, {"atoms": "Si2–Si3", "group": "SiH₂(Si)", "length_ang": 2.348, "bond_order": 0.97, "charge": 0.21, "angle_from_the_leaving_atom": 109}, {"atoms": "Si2–Si11", "group": "SiH₂(Si)", "length_ang": 2.347, "bond_order": 0.97, "charge": 0.21, "angle_from_the_leaving_atom": 109}]}, {"point": "saddle 1", "what": "Between the two ends of its descents, Si2–O12 forms and H36 moves from O12 to O15.", "unstable_mode_per_cm": "227i", "that_mode_mostly_changes": ["O12–H36", "O15–H36"], "free_energy_at_25_C_kJ_per_mol": {"ωB97M-V": 88.8, "PBE0-D3(BJ)": 89.2, "r²SCAN-D4": 78.3, "LC-ωPBE-D3(BJ)": 95.9, "ωB97M-V in C-PCM": 103.5}, "energy_without_thermal_terms_by_ωB97M-V_kJ_per_mol": 30.2, "note": "By ωB97M-V, with the thermal terms, it lies under a neighbouring minimum, and so is no barrier from that side.", "centre": "Si2", "centre's_charge": 0.75, "centre's_neighbours": [{"atoms": "Si2–Si10", "group": "SiH₂(Si), which leaves", "length_ang": 2.369, "bond_order": 0.91, "charge": 0.17}, {"atoms": "Si2–F1", "group": "F", "length_ang": 1.669, "bond_order": 0.56, "charge": -0.6, "hydrogen_bonds_accepted": 0, "angle_from_the_leaving_atom": 120}, {"atoms": "Si2–Si3", "group": "SiH₂(Si)", "length_ang": 2.447, "bond_order": 0.81, "charge": 0.08, "angle_from_the_leaving_atom": 95}, {"atoms": "Si2–Si11", "group": "SiH₂(Si)", "length_ang": 2.352, "bond_order": 0.93, "charge": 0.17, "angle_from_the_leaving_atom": 123}, {"atoms": "Si2–O12", "group": "O(O)", "length_ang": 2.005, "bond_order": 0.32, "charge": -0.47, "hydrogen_bonds_accepted": 1, "angle_from_the_leaving_atom": 84}], "other_changing_bonds": [{"atoms": "O12–H36", "length_ang": 1.313, "bond_order": 0.33}, {"atoms": "O15–H36", "length_ang": 1.128, "bond_order": 0.51}]}, {"point": "intermediate 1", "what": "an adduct", "molecules": "Si₁₀H₁₆O₂F⁻ + Cl⁻ + 2 H₃O⁺ + H₂O", "free_energy_at_25_C_kJ_per_mol": {"ωB97M-V": 91.4, "PBE0-D3(BJ)": 91.9, "r²SCAN-D4": 80.7, "LC-ωPBE-D3(BJ)": 100.5, "ωB97M-V in C-PCM": 108.8}, "energy_without_thermal_terms_by_ωB97M-V_kJ_per_mol": 29.2, "centre": "Si2", "centre's_charge": 0.78, "centre's_neighbours": [{"atoms": "Si2–Si10", "group": "SiH₂(Si), which leaves", "length_ang": 2.374, "bond_order": 0.9, "charge": 0.16}, {"atoms": "Si2–F1", "group": "F", "length_ang": 1.675, "bond_order": 0.55, "charge": -0.6, "hydrogen_bonds_accepted": 0, "angle_from_the_leaving_atom": 121}, {"atoms": "Si2–Si3", "group": "SiH₂(Si)", "length_ang": 2.462, "bond_order": 0.79, "charge": 0.07, "angle_from_the_leaving_atom": 94}, {"atoms": "Si2–Si11", "group": "SiH₂(Si)", "length_ang": 2.355, "bond_order": 0.93, "charge": 0.16, "angle_from_the_leaving_atom": 122}, {"atoms": "Si2–O12", "group": "O(O)", "length_ang": 1.926, "bond_order": 0.37, "charge": -0.49, "hydrogen_bonds_accepted": 1, "angle_from_the_leaving_atom": 84}]}, {"point": "saddle 2", "what": "Between the two ends of its descents, Si10–O12 forms, Si2–Si10 breaks, O12–O13 breaks and H39 moves from O16 to O13.", "unstable_mode_per_cm": "303i", "that_mode_mostly_changes": ["O12–O13", "Si10–O12"], "free_energy_at_25_C_kJ_per_mol": {"ωB97M-V": 100.0, "PBE0-D3(BJ)": 91.4, "r²SCAN-D4": 64.5, "LC-ωPBE-D3(BJ)": 117.5, "ωB97M-V in C-PCM": 112.0}, "energy_without_thermal_terms_by_ωB97M-V_kJ_per_mol": 47.1, "centre": "Si2", "centre's_charge": 0.8, "centre's_neighbours": [{"atoms": "Si2–Si10", "group": "SiH₂(Si), which leaves", "length_ang": 2.518, "bond_order": 0.68, "charge": 0.09}, {"atoms": "Si2–F1", "group": "F", "length_ang": 1.739, "bond_order": 0.42, "charge": -0.62, "hydrogen_bonds_accepted": 1, "angle_from_the_leaving_atom": 166}, {"atoms": "Si2–Si3", "group": "SiH₂(Si)", "length_ang": 2.363, "bond_order": 0.92, "charge": 0.17, "angle_from_the_leaving_atom": 92}, {"atoms": "Si2–Si11", "group": "SiH₂(Si)", "length_ang": 2.359, "bond_order": 0.92, "charge": 0.15, "angle_from_the_leaving_atom": 95}, {"atoms": "Si2–O12", "group": "O(O)", "length_ang": 1.756, "bond_order": 0.59, "charge": -0.51, "hydrogen_bonds_accepted": 1, "angle_from_the_leaving_atom": 74}], "other_changing_bonds": [{"atoms": "Si10–O12", "length_ang": 2.631, "bond_order": 0.11}, {"atoms": "O12–O13", "length_ang": 1.572, "bond_order": 0.86}, {"atoms": "O16–H39", "length_ang": 1.021, "bond_order": 0.66}]}, {"point": "the products' complex", "molecules": "Si₁₀H₁₅OF + Cl⁻ + H₃O⁺ + 3 H₂O", "free_energy_at_25_C_kJ_per_mol": {"ωB97M-V": -480.6, "PBE0-D3(BJ)": -458.0, "r²SCAN-D4": -467.9, "LC-ωPBE-D3(BJ)": -472.5, "ωB97M-V in C-PCM": -480.8}, "energy_without_thermal_terms_by_ωB97M-V_kJ_per_mol": -534.9, "centre": "Si2", "centre's_charge": 1.13, "centre's_neighbours": [{"atoms": "Si2–Si10", "group": "SiH₂(O)(Si), which leaves", "length_ang": 3.208, "bond_order": 0, "charge": 0.87}, {"atoms": "Si2–F1", "group": "F", "length_ang": 1.646, "bond_order": 0.6, "charge": -0.57, "hydrogen_bonds_accepted": 1}, {"atoms": "Si2–Si3", "group": "SiH₂(Si)", "length_ang": 2.354, "bond_order": 0.93, "charge": 0.17}, {"atoms": "Si2–Si11", "group": "SiH₂(Si)", "length_ang": 2.348, "bond_order": 0.93, "charge": 0.17}, {"atoms": "Si2–O12", "group": "O(Si)", "length_ang": 1.63, "bond_order": 0.76, "charge": -1.0, "hydrogen_bonds_accepted": 0}]}], "barrier": {"at_25_C_kJ_per_mol": {"ωB97M-V": 100.0, "PBE0-D3(BJ)": 91.9, "r²SCAN-D4": 80.7, "LC-ωPBE-D3(BJ)": 117.5, "ωB97M-V in C-PCM": 112.0}, "range_over_the_methods_kJ_per_mol": 36.8, "that_range_as_percent_of_ωB97M-V's_barrier": 37, "by_ωB97M-V_it_runs": "from the separate reactants to saddle 2", "its_parts_by_ωB97M-V_kJ_per_mol": {"energy_in_a_vacuum": 54.4, "the_continuum": -7.4, "zero_point_energy": -3.3, "thermal_enthalpy": 0.2, "minus_T_times_entropy": 56.1}, "the_same_rise_by_the_structures'_B3LYP-D4_kJ_per_mol": 96.0}, "rates": [{"celsius": 25, "barrier_by_ωB97M-V_kJ_per_mol": 100.0, "log10_of_the_rate_per_second_with_1_mol_per_L_of_etchant_with_its_parts_together": {"ωB97M-V": -4.7, "PBE0-D3(BJ)": -3.3, "r²SCAN-D4": -1.3, "LC-ωPBE-D3(BJ)": -7.8, "ωB97M-V in C-PCM": -6.8}}, {"celsius": 80, "barrier_by_ωB97M-V_kJ_per_mol": 110.9, "log10_of_the_rate_per_second_with_1_mol_per_L_of_etchant_with_its_parts_together": {"ωB97M-V": -3.5, "PBE0-D3(BJ)": -2.3, "r²SCAN-D4": -0.7, "LC-ωPBE-D3(BJ)": -6.1, "ωB97M-V in C-PCM": -5.3}}], "net_reaction": {"about": "That bond's reaction with the neutral reagent, between separate molecules in the continuum with no explicit water, each at 1 mol/L but for water, which is pure. The path's own products may differ from these, as by taking up water. Against eight measured equilibria, ωB97M-V's net reactions are 28 kJ/mol (109%) too favourable for the four in which HF replaces a borate's OH, and 6 (47%) off on average for the rest.", "smiles": "F[Si]12[SiH2][SiH]3[SiH2][SiH]([SiH2][SiH]([SiH2]3)[SiH2]1)[SiH2]2 + OO >> F[Si]12O[SiH2][SiH]3[SiH2][SiH]([SiH2][SiH]([SiH2]3)[SiH2]1)[SiH2]2 + O", "free_energy_at_25_C_kJ_per_mol": {"ωB97M-V": -499.6, "PBE0-D3(BJ)": -473.5, "r²SCAN-D4": -488.8, "LC-ωPBE-D3(BJ)": -488.4, "CCSD(T)": -505.9, "ωB97M-V in C-PCM": -501.8}, "energy_without_thermal_terms_by_ωB97M-V_kJ_per_mol": -514.2}, "other_saddles_or_held_points": {"about": "These are the structures' own B3LYP-D4 energies, with no thermal terms, above the reactants' complex. None is on the paths above.", "list": [{"between": ["the reactants' complex", "the products' complex"], "is_a_saddle": true, "energy_kJ_per_mol": 84.4, "changing_bonds_ang": ["Si–Si 2.45", "Si–O 1.81", "Si–O 2.58", "O–O 1.63", "O–H 1.48"]}]}, "starts_in_the_search": 8787, "series": ["A bond at a corner of a ten-atom cage cut from silicon and capped with H, as on a (111) face, in which what changes is the centre's groups", "Si–Si bonds of a centre with F in cages cut from silicon, in which what changes is the site", "SiF–Si at a corner of a ten-atom cage cut from silicon and capped with H, as on a (111) face with each etchant"], "structures_ang": {"the separate cluster": ["F 1.876 -2.134 2.765", "Si 1.092 -1.247 1.609", "Si -1.159 -1.917 1.536", "Si -2.263 -0.641 -0.101", "Si -1.252 -1.003 -2.188", "Si 1.004 -0.361 -2.099", "Si 1.149 1.914 -1.541", "Si 0.135 2.288 0.543", "Si -2.117 1.635 0.453", "Si 1.247 1.026 2.183", "Si 2.115 -1.638 -0.469", "H -1.791 -1.705 2.868", "H -1.241 -3.365 1.202", "H -3.694 -1.060 -0.152", "H -1.957 -0.202 -3.227", "H -1.356 -2.441 -2.560", "H 1.651 -0.600 -3.421", "H 0.465 2.729 -2.583", "H 2.577 2.332 -1.489", "H 0.230 3.733 0.900", "H -2.766 1.877 1.772", "H -2.832 2.444 -0.571", "H 0.624 1.248 3.517", "H 2.680 1.425 2.260", "H 2.031 -3.086 -0.804", "H 3.552 -1.252 -0.402"], "the reactants' complex": ["F -2.972 0.676 1.076", "Si -1.803 -0.384 0.532", "Si -0.810 0.544 -1.383", "Si 0.904 -0.900 -2.087", "Si 2.471 -1.400 -0.416", "Si 1.376 -2.224 1.490", "Si 0.350 -4.252 0.895", "Si -1.198 -3.878 -0.830", "Si -0.115 -2.932 -2.688", "Si -2.855 -2.402 -0.053", "Si -0.294 -0.776 2.286", "O 2.594 1.977 1.749", "O 1.581 1.821 0.744", "Cl 2.868 2.877 -1.746", "O 0.690 4.975 -1.109", "O 0.001 3.877 1.083", "O -2.526 3.450 1.174", "H -1.847 0.599 -2.452", "H -0.338 1.924 -1.125", "H 1.579 -0.322 -3.283", "H 3.338 -0.242 -0.078", "H 3.352 -2.487 -0.933", "H 2.366 -2.468 2.579", "H 1.386 -5.218 0.435", "H -0.344 -4.843 2.073", "H -1.845 -5.164 -1.219", "H -1.105 -2.708 -3.778", "H 0.915 -3.883 -3.190", "H -3.868 -2.148 -1.114", "H -3.546 -2.976 1.134", "H 0.255 0.491 2.827", "H -1.035 -1.465 3.380", "H 2.976 1.081 1.806", "H 0.531 3.017 1.033", "H 2.043 2.130 -0.100", "H -2.915 3.828 1.979", "H 1.392 4.340 -1.414", "H -1.002 3.668 1.122", "H 0.211 4.367 0.194", "H -2.759 2.503 1.195", "H -0.006 4.929 -1.784"], "saddle 1": ["F 1.240 -3.109 0.908", "Si 0.938 -1.584 0.301", "Si 2.302 -2.099 -1.665", "Si 2.443 -0.431 -3.323", "Si 0.295 0.115 -4.089", "Si -1.043 0.598 -2.226", "Si -0.170 2.441 -1.067", "Si 2.071 2.057 -0.490", "Si 3.312 1.546 -2.412", "Si 2.276 0.244 0.994", "Si -1.093 -1.308 -0.853", "O 0.022 -1.293 2.060", "O -1.015 -2.264 2.371", "Cl -2.046 0.424 5.420", "O -0.874 0.898 2.651", "O -3.208 -1.101 3.153", "O -3.334 0.945 1.524", "H 1.793 -3.322 -2.367", "H 3.715 -2.430 -1.293", "H 3.287 -0.859 -4.479", "H 0.348 1.281 -5.017", "H -0.308 -1.026 -4.835", "H -2.436 0.913 -2.665", "H -0.252 3.653 -1.932", "H -0.980 2.710 0.153", "H 2.624 3.278 0.169", "H 3.238 2.660 -3.400", "H 4.744 1.375 -2.032", "H 3.692 -0.224 0.944", "H 2.040 0.734 2.380", "H -2.286 -1.215 0.034", "H -1.306 -2.489 -1.740", "H -1.705 1.048 2.125", "H -2.906 -0.618 4.003", "H -0.611 -2.782 3.091", "H -0.475 -0.117 2.367", "H -1.175 0.836 3.607", "H -3.392 -0.367 2.478", "H -2.374 -1.586 2.821", "H -3.933 1.673 1.759", "H -3.456 0.792 0.573"], "intermediate 1": ["F 1.210 -3.126 0.885", "Si 0.896 -1.578 0.328", "Si 2.284 -2.092 -1.640", "Si 2.454 -0.443 -3.315", "Si 0.317 0.110 -4.104", "Si -1.037 0.603 -2.255", "Si -0.169 2.445 -1.091", "Si 2.068 2.058 -0.500", "Si 3.322 1.537 -2.411", "Si 2.249 0.254 0.998", "Si -1.110 -1.296 -0.873", "O 0.025 -1.294 2.023", "O -1.011 -2.275 2.333", "Cl -1.985 0.411 5.432", "O -0.908 0.935 2.664", "O -3.170 -1.134 3.184", "O -3.333 0.936 1.567", "H 1.782 -3.316 -2.344", "H 3.695 -2.428 -1.260", "H 3.307 -0.881 -4.462", "H 0.381 1.272 -5.037", "H -0.284 -1.031 -4.853", "H -2.423 0.925 -2.710", "H -0.248 3.659 -1.953", "H -0.985 2.710 0.126", "H 2.619 3.282 0.156", "H 3.260 2.648 -3.404", "H 4.751 1.366 -2.019", "H 3.663 -0.224 0.960", "H 2.021 0.772 2.376", "H -2.321 -1.191 -0.011", "H -1.321 -2.478 -1.760", "H -1.760 1.065 2.152", "H -2.862 -0.652 4.029", "H -0.586 -2.819 3.022", "H -0.516 -0.012 2.376", "H -1.185 0.850 3.632", "H -3.378 -0.403 2.519", "H -2.334 -1.610 2.831", "H -3.942 1.658 1.796", "H -3.435 0.789 0.611"], "saddle 2": ["F -2.156 -0.827 0.941", "Si -0.960 0.145 0.137", "Si -2.013 -0.124 -1.961", "Si -0.605 -1.040 -3.605", "Si 0.660 -2.813 -2.735", "Si 2.087 -2.052 -1.035", "Si 3.415 -0.286 -1.811", "Si 1.980 1.448 -2.460", "Si 0.816 0.671 -4.338", "Si 0.484 2.020 -0.723", "Si 0.836 -1.243 0.781", "O -1.321 1.546 1.133", "O -2.561 1.472 2.095", "Cl 0.756 0.673 5.088", "O 0.229 2.552 2.935", "O -2.063 0.122 4.248", "O -2.257 -2.194 3.256", "H -3.227 -0.986 -1.855", "H -2.476 1.205 -2.459", "H -1.441 -1.542 -4.736", "H -0.248 -3.864 -2.193", "H 1.462 -3.437 -3.826", "H 2.950 -3.180 -0.574", "H 4.325 0.158 -0.717", "H 4.264 -0.713 -2.959", "H 2.787 2.650 -2.833", "H 0.002 1.761 -4.946", "H 1.764 0.178 -5.377", "H -0.350 3.130 -1.279", "H 1.360 2.671 0.304", "H 0.383 -2.409 1.596", "H 1.762 -0.453 1.646", "H 1.069 2.858 2.540", "H -2.120 -0.865 3.916", "H -2.707 2.428 2.223", "H 0.454 1.862 3.678", "H -0.333 2.114 2.195", "H -1.119 0.285 4.568", "H -2.218 0.707 3.425", "H -2.205 -1.890 2.323", "H -1.464 -2.737 3.393"], "the products' complex": ["F -0.861 -2.983 -0.034", "Si -0.270 -1.619 -0.741", "Si 1.615 -2.190 -2.030", "Si 2.368 -0.288 -3.191", "Si 0.601 0.673 -4.404", "Si -1.116 1.341 -2.947", "Si -0.312 2.868 -1.350", "Si 1.637 2.150 -0.248", "Si 3.246 1.354 -1.761", "Si 1.087 0.465 1.286", "Si -2.003 -0.587 -1.944", "O 0.151 -0.659 0.507", "O -1.473 -2.887 2.784", "Cl 1.171 -2.673 4.357", "O -2.809 1.170 1.718", "O -2.323 -0.612 3.544", "O -0.335 -0.078 5.067", "H 1.216 -3.236 -3.010", "H 2.682 -2.733 -1.146", "H 3.438 -0.721 -4.136", "H 1.114 1.853 -5.152", "H 0.061 -0.305 -5.389", "H -2.198 2.007 -3.727", "H -0.025 4.151 -2.050", "H -1.374 3.128 -0.337", "H 2.210 3.301 0.509", "H 3.736 2.480 -2.604", "H 4.405 0.809 -1.001", "H 2.298 -0.205 1.823", "H 0.294 1.008 2.414", "H -3.117 -0.250 -1.014", "H -2.512 -1.517 -2.987", "H -0.589 -2.898 3.240", "H -1.543 -0.311 4.148", "H -1.276 -2.974 1.835", "H -2.107 1.817 1.542", "H -3.019 0.786 0.851", "H -2.457 0.069 2.803", "H -2.025 -1.520 3.146", "H 0.237 -0.870 4.878", "H 0.177 0.684 4.750"]}, "run_times": ["search by a learned potential (OrbMol-v2) plus a model of solvation (41 atoms): 1,650 s on 32 vCPUs (AMD EPYC).", "convergence of saddles, with the descents to their ends, by B3LYP-D4 in C-PCM water, in PySCF, 3 runs (41 atoms): 2,383 to 9,704 s each on 32 vCPUs (Intel Xeon).", "relaxation of the lowest candidates by B3LYP-D4 in C-PCM water, in PySCF, 4 runs (41 atoms): 352 to 2,269 s each on 32 vCPUs (AMD EPYC, Intel Xeon).", "vibrations by B3LYP-D4 in C-PCM water, in PySCF, 17 runs (26 to 41 atoms): 807 to 3,416 s each on 32 vCPUs (AMD EPYC, Intel Xeon).", "def2-TZVPD single points in PySCF, in four functionals in SMD water, and in ωB97M-V also in C-PCM and a vacuum, 8 runs (41 atoms): 1,317 to 1,834 s each on 16 vCPUs (AMD EPYC, Intel Xeon).", "search by a learned potential (OrbMol-v2) plus a model of solvation, 3 runs (15 to 27 atoms): 38 to 351 s each on 16 vCPUs (AMD EPYC).", "relaxation of the lowest candidates by B3LYP-D4 in C-PCM water, in PySCF, 2 runs (26 to 27 atoms): 113 to 123 s each on 16 vCPUs (AMD EPYC).", "relaxation of the lowest candidates by B3LYP-D4 in C-PCM water, in PySCF, 3 runs (3 to 15 atoms): 17 to 183 s each on 4 vCPUs (AMD EPYC).", "vibrations by B3LYP-D4 in C-PCM water, in PySCF, 3 runs (3 to 15 atoms): 7 to 344 s each on 4 vCPUs (AMD EPYC).", "search by a learned potential (OrbMol-v2) plus a model of solvation, 2 runs (3 to 4 atoms): 10 to 60 s each on 4 vCPUs (AMD EPYC).", "def2-TZVPD single points in PySCF, in four functionals in SMD water, and in ωB97M-V also in C-PCM and a vacuum, 2 runs (26 to 27 atoms): 482 to 487 s each on 8 vCPUs (AMD EPYC, Intel Xeon).", "def2-TZVPD single points in PySCF, in four functionals in SMD water, and in ωB97M-V also in C-PCM and a vacuum, 3 runs (3 to 15 atoms): 18 to 175 s each on 4 vCPUs (AMD EPYC)."]}